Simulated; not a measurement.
{"series": "Ions by the loss of OH from GeCl₄₋ₙ(OH)ₙ, in the gas", "what_changes": "the number of Cl ligands that OH replaces, n", "about": "These values are gathered from the members' own records, and the series may have further members that aren't given here. A pair of members is compared in the methods that have both. The methods disagree on it if two put it in opposite orders, each by more than any stated margin, and it's otherwise too close to tell if one is within that margin. Signs are counted likewise. A percentage is null where the mean size is within the margin. Agreement between methods doesn't show that they're right.", "quantities": [{"quantity": "the threshold at 0 K of dissociative attachment, with the electron on what is lost, in eV", "methods_and_checks": ["A threshold is the least energy that an electron has to bring for the parts at rest, with no barrier or resonance calculated, and a negative one means that the step gives out energy. Single points in PySCF, in a triple-zeta basis with diffuse functions (quadruple zeta for CCSD(T)), on ωB97X-D3(BJ) structures, with a shared spin–orbit shift and, unless the value is vertical, zero-point energy. A member may never have been made. Each ion has the lowest form that any start reached. Other isomers weren't searched for, and may lie lower. Thresholds of attachment aren't checked against measurements."], "members": [{"member": "e⁻ + GeCl3(OH) → GeCl3 + OH⁻", "ωB97M-V": 2.41, "PBE0-D3(BJ)": 2.39, "r²SCAN-D4": 2.34, "B2GP-PLYP-D3(BJ)": 2.41, "CCSD(T)": 2.5}, {"member": "e⁻ + GeCl2(OH)2 → GeCl2(OH) + OH⁻", "ωB97M-V": 2.5, "PBE0-D3(BJ)": 2.5, "r²SCAN-D4": 2.44, "B2GP-PLYP-D3(BJ)": 2.51, "CCSD(T)": 2.6}, {"member": "e⁻ + GeCl(OH)3 → GeCl(OH)2 + OH⁻", "ωB97M-V": 2.59, "PBE0-D3(BJ)": 2.59, "r²SCAN-D4": 2.51, "B2GP-PLYP-D3(BJ)": 2.61, "CCSD(T)": 2.7}, {"member": "e⁻ + Ge(OH)4 → Ge(OH)3 + OH⁻", "ωB97M-V": 2.71, "PBE0-D3(BJ)": 2.71, "r²SCAN-D4": 2.63, "B2GP-PLYP-D3(BJ)": 2.73, "CCSD(T)": 2.83}], "agreement": {"margin": 0.05, "all methods": {"on_each_member's_sign": {"agree": 4, "disagree": 0}, "on_each_pair's_order": {"agree": 6, "disagree": 0}}, "PBE0-D3(BJ) against ωB97M-V": {"on_each_member's_sign": {"agree": 4, "disagree": 0}, "on_each_pair's_order": {"agree": 6, "disagree": 0}, "mean_difference": -0.005, "mean_absolute_difference_as_percent_of_the_mean_size": 0.2, "mean_absolute_difference_in_changes_between_members_as_percent_of_their_mean_size": 6.1}, "r²SCAN-D4 against ωB97M-V": {"on_each_member's_sign": {"agree": 4, "disagree": 0}, "on_each_pair's_order": {"agree": 6, "disagree": 0}, "mean_difference": -0.0725, "mean_absolute_difference_as_percent_of_the_mean_size": 2.8, "mean_absolute_difference_in_changes_between_members_as_percent_of_their_mean_size": 7.1}, "B2GP-PLYP-D3(BJ) against ωB97M-V": {"on_each_member's_sign": {"agree": 4, "disagree": 0}, "on_each_pair's_order": {"agree": 6, "disagree": 0}, "mean_difference": 0.0125, "mean_absolute_difference_as_percent_of_the_mean_size": 0.5, "mean_absolute_difference_in_changes_between_members_as_percent_of_their_mean_size": 7.1}, "CCSD(T) against ωB97M-V": {"on_each_member's_sign": {"agree": 4, "disagree": 0}, "on_each_pair's_order": {"agree": 6, "disagree": 0}, "mean_difference": 0.105, "mean_absolute_difference_as_percent_of_the_mean_size": 4.1, "mean_absolute_difference_in_changes_between_members_as_percent_of_their_mean_size": 10.1}}}, {"quantity": "the threshold at 0 K of dissociative ionisation, in eV", "methods_and_checks": ["A threshold is the least energy that an electron has to bring for the parts at rest, with no barrier or resonance calculated, and a negative one means that the step gives out energy. Single points in PySCF, in a triple-zeta basis with diffuse functions (quadruple zeta for CCSD(T)), on ωB97X-D3(BJ) structures, with a shared spin–orbit shift and, unless the value is vertical, zero-point energy. A member may never have been made. Each ion has the lowest form that any start reached. Other isomers weren't searched for, and may lie lower. The check that follows covers only the members that are marked as within it. On 16 measured thresholds of dissociative ionisation (of halomethanes, three hydrides and three carbonyls), ωB97M-V is off by a mean of 0.25 eV (2.1%), which passes the limit of 3% that was set beforehand, as do its trends."], "members": [{"member": "e⁻ + GeCl3(OH) → GeCl3⁺ + OH + 2 e⁻", "ωB97M-V": 12.6, "PBE0-D3(BJ)": 12.5, "r²SCAN-D4": 12.55, "B2GP-PLYP-D3(BJ)": 12.61, "CCSD(T)": 12.72}, {"member": "e⁻ + GeCl2(OH)2 → GeCl2(OH)⁺ + OH + 2 e⁻", "ωB97M-V": 12.45, "PBE0-D3(BJ)": 12.36, "r²SCAN-D4": 12.4, "B2GP-PLYP-D3(BJ)": 12.46, "CCSD(T)": 12.57}, {"member": "e⁻ + GeCl(OH)3 → GeCl(OH)2⁺ + OH + 2 e⁻", "ωB97M-V": 12.28, "PBE0-D3(BJ)": 12.19, "r²SCAN-D4": 12.23, "B2GP-PLYP-D3(BJ)": 12.29, "CCSD(T)": 12.4}, {"member": "e⁻ + Ge(OH)4 → Ge(OH)3⁺ + OH + 2 e⁻", "ωB97M-V": 12.11, "PBE0-D3(BJ)": 12.0, "r²SCAN-D4": 12.04, "B2GP-PLYP-D3(BJ)": 12.11, "CCSD(T)": 12.23}], "agreement": {"margin": 0.05, "all methods": {"on_each_member's_sign": {"agree": 4, "disagree": 0}, "on_each_pair's_order": {"agree": 6, "disagree": 0}}, "PBE0-D3(BJ) against ωB97M-V": {"on_each_member's_sign": {"agree": 4, "disagree": 0}, "on_each_pair's_order": {"agree": 6, "disagree": 0}, "mean_difference": -0.0975, "mean_absolute_difference_as_percent_of_the_mean_size": 0.8, "mean_absolute_difference_in_changes_between_members_as_percent_of_their_mean_size": 4.3}, "r²SCAN-D4 against ωB97M-V": {"on_each_member's_sign": {"agree": 4, "disagree": 0}, "on_each_pair's_order": {"agree": 6, "disagree": 0}, "mean_difference": -0.055, "mean_absolute_difference_as_percent_of_the_mean_size": 0.4, "mean_absolute_difference_in_changes_between_members_as_percent_of_their_mean_size": 3.7}, "B2GP-PLYP-D3(BJ) against ωB97M-V": {"on_each_member's_sign": {"agree": 4, "disagree": 0}, "on_each_pair's_order": {"agree": 6, "disagree": 0}, "mean_difference": 0.0075, "mean_absolute_difference_as_percent_of_the_mean_size": 0.1, "mean_absolute_difference_in_changes_between_members_as_percent_of_their_mean_size": 1.8}, "CCSD(T) against ωB97M-V": {"on_each_member's_sign": {"agree": 4, "disagree": 0}, "on_each_pair's_order": {"agree": 6, "disagree": 0}, "mean_difference": 0.12, "mean_absolute_difference_as_percent_of_the_mean_size": 1.0, "mean_absolute_difference_in_changes_between_members_as_percent_of_their_mean_size": 0.0}}}, {"quantity": "the threshold at 0 K of dissociative attachment, with the electron on what remains, in eV", "methods_and_checks": ["A threshold is the least energy that an electron has to bring for the parts at rest, with no barrier or resonance calculated, and a negative one means that the step gives out energy. Single points in PySCF, in a triple-zeta basis with diffuse functions (quadruple zeta for CCSD(T)), on ωB97X-D3(BJ) structures, with a shared spin–orbit shift and, unless the value is vertical, zero-point energy. A member may never have been made. Each ion has the lowest form that any start reached. Other isomers weren't searched for, and may lie lower. Thresholds of attachment aren't checked against measurements."], "members": [{"member": "e⁻ + GeCl3(OH) → GeCl3⁻ + OH", "ωB97M-V": 0.24, "PBE0-D3(BJ)": 0.23, "r²SCAN-D4": 0.24, "B2GP-PLYP-D3(BJ)": 0.34, "CCSD(T)": 0.43}, {"member": "e⁻ + GeCl2(OH)2 → GeCl2(OH)⁻ + OH", "ωB97M-V": 0.63, "PBE0-D3(BJ)": 0.67, "r²SCAN-D4": 0.67, "B2GP-PLYP-D3(BJ)": 0.76, "CCSD(T)": 0.84}, {"member": "e⁻ + GeCl(OH)3 → GeCl(OH)2⁻ + OH", "ωB97M-V": 1.17, "PBE0-D3(BJ)": 1.22, "r²SCAN-D4": 1.21, "B2GP-PLYP-D3(BJ)": 1.31, "CCSD(T)": 1.39}, {"member": "e⁻ + Ge(OH)4 → Ge(OH)3⁻ + OH", "ωB97M-V": 1.87, "PBE0-D3(BJ)": 1.92, "r²SCAN-D4": 1.9, "B2GP-PLYP-D3(BJ)": 2.01, "CCSD(T)": 2.09}], "agreement": {"margin": 0.05, "all methods": {"on_each_member's_sign": {"agree": 4, "disagree": 0}, "on_each_pair's_order": {"agree": 6, "disagree": 0}}, "PBE0-D3(BJ) against ωB97M-V": {"on_each_member's_sign": {"agree": 4, "disagree": 0}, "on_each_pair's_order": {"agree": 6, "disagree": 0}, "mean_difference": 0.0325, "mean_absolute_difference_as_percent_of_the_mean_size": 3.8, "mean_absolute_difference_in_changes_between_members_as_percent_of_their_mean_size": 3.5}, "r²SCAN-D4 against ωB97M-V": {"on_each_member's_sign": {"agree": 4, "disagree": 0}, "on_each_pair's_order": {"agree": 6, "disagree": 0}, "mean_difference": 0.0275, "mean_absolute_difference_as_percent_of_the_mean_size": 2.8, "mean_absolute_difference_in_changes_between_members_as_percent_of_their_mean_size": 2.4}, "B2GP-PLYP-D3(BJ) against ωB97M-V": {"on_each_member's_sign": {"agree": 4, "disagree": 0}, "on_each_pair's_order": {"agree": 6, "disagree": 0}, "mean_difference": 0.127, "mean_absolute_difference_as_percent_of_the_mean_size": 13.0, "mean_absolute_difference_in_changes_between_members_as_percent_of_their_mean_size": 2.4}, "CCSD(T) against ωB97M-V": {"on_each_member's_sign": {"agree": 4, "disagree": 0}, "on_each_pair's_order": {"agree": 6, "disagree": 0}, "mean_difference": 0.21, "mean_absolute_difference_as_percent_of_the_mean_size": 21.5, "mean_absolute_difference_in_changes_between_members_as_percent_of_their_mean_size": 1.8}}}]}